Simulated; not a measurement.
{"formula": "Cs2K3CuAs2", "space_group": "P6_3/mmc", "property": "spin–orbit splittings at the band edges", "method": {"name": "r²SCAN with spin–orbit coupling", "program": "dft", "known_error": "In our tests on 11 semiconductors with no atom heavier than tellurium, r²SCAN's split-off energies were typically 5% under the measured ones (in Carrier and Wei, arXiv:cond-mat/0403409), while its gaps are usually too narrow, and its spin splittings have had only one test against measurement (Sakano et al., arXiv:1205.3005)."}, "notes": ["The bands, and so the gap, were made self-consistent with spin–orbit coupling, with no atom moved.", "The crystal has an inversion, which with time reversal keeps every level twofold, so no band's spins are split."], "caution": "The crystal's structure or ground state is in some doubt; see the notes after the results.", "structure": {"cell": {"a": 5.764, "c": 20.031}, "sites": [["Cs", "4f", "1/3", "2/3", 0.0506], ["K", "2c", "1/3", "2/3", 0.25], ["K", "4e", 0, 0, 0.1564], ["Cu", "2d", "1/3", "2/3", 0.75], ["As", "4f", "1/3", "2/3", 0.6354]], "relaxed_in": "r²SCAN+rVV10", "starting_structure": "a calculated one, made by putting other elements into a structure from the Materials Project or the Crystallography Open Database and relaxing it with the learned potential PET-OMat"}, "values": {"r²SCAN_gap_without_the_coupling_eV": 0.52, "r²SCAN_gap_with_the_coupling_eV": 0.52, "valence_top_at": "M", "conduction_bottom_at": "Γ", "valence_spin_splitting_meV": 0, "valence_spin_splitting_coefficient_α_eV_Å": 0, "conduction_spin_splitting_meV": 0, "conduction_spin_splitting_coefficient_α_eV_Å": 0}, "ground_state": {"method": "r²SCAN+rVV10", "program": "dft", "energy_above_hull_meV_per_atom": 10, "magnetic_order": "none"}, "notes_on_the_results": {"notes": ["Without the coupling, neither edge is a threefold level that lies clear of the other bands, so no split-off energy is given.", "The remaining notes are on the crystal's structure and ground state.", "In r²SCAN+rVV10, a gap as narrow as this crystal's is often half the real one, or less."]}, "run_times": {"this_property": ["r²SCAN single point, 2 runs (16 atoms): 21 s (32 k-points) and 38 s (98 k-points) on 4 vCPUs (Intel Xeon).", "r²SCAN single point with band energies (16 atoms, 72 k-points, bands at 47 k-points): 24 s on 16 vCPUs (Intel Xeon).", "r²SCAN single point with band energies (16 atoms, 72 k-points, bands at 8 k-points): 40 s on 4 vCPUs (Intel Xeon).", "r²SCAN+SOC single point with band energies (16 atoms, 50 k-points, with a search for the band edges over many further k-points): 25 s on 16 vCPUs (Intel Xeon).", "Together these used 20 vCPU-minutes."]}}